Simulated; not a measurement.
{"material": "amorphous Tm₀.₆Ga₀.₄O₁.₅ on InGaAs₂", "family": "amorphous insulators on silicon, germanium and other cubic channels", "design": {"channel": "InGaAs2", "host": "Tm", "guest": "Ga", "share": 0.4, "nitrogen": 0}, "what": "one periodic stack of amorphous Tm₀.₆Ga₀.₄O₁.₅ and InGaAs₂(001), with two interfaces", "formula": "Ga48In24Tm36As40O102", "method": "A stack is periodic, with two abrupt interfaces on InGaAs₂(001), and has no native oxide, interlayer, hydrogen or fixed charge. Both of the channel's faces end in Ga and In. The insulator has just enough extra anions to take the electrons of the faces' cut bonds. The channel is an unstrained, ordered cell of eight atoms, and not a random alloy. The insulator was melted and quenched between the faces by the learned potential PET-MAD, with every mass set to 25 u, under restraints that keep the channel whole, its back bonds free of anions, the anions apart and the film unpolarised. Then r²SCAN relaxed it for up to about eight steps at one k-point, with the channel's inner planes held, and lined up the two sides by the potentials at their atoms. The insulator's edges are medians over 6 cells of the glass alone, which PET-MAD quenched and r²SCAN relaxed. They are from PBE0 with 1/ε∞ of exact exchange, in one snapshot of PET-MAD's zero-point and 300 K vibrations. The channel's edges are HSE06's at r²SCAN's lattice, with the valence edge raised as spin–orbit coupling raises r²SCAN's. The code is our DFT code, but for the channel's lattice and spin–orbit shift and the glass's ε∞, which are VASP's.", "check_against_measurements": {"summary": "This method failed its check, against internal photoemission from one group on 12 channels and photoemission from seven groups on silicon. Between channels, a change in the insulator's conduction edge over the channel's valence edge was 0.68 eV off (root mean square), where 0.5 was allowed and predicting no change gives 0.70. A change of insulator was 0.69 eV off for electrons, against 0.64, and 0.87 for holes, against 0.92. Without silica, both were about twice as far off as predicting no change. Against internal photoemission, the conduction edges of insulators other than silica lay 0.5 eV too low on silicon, on average, and 0.5 eV too high on germanium. Barriers for holes were 0.7 eV too high on average, and Al₂O₃'s and HfO₂'s on silicon 0.9 to 2.3 eV too high. Nine of the alloy channels weren't compared, SiGe among them. The channel's gap, which the barrier for electrons subtracts, is unchecked, as are the density, the permittivity and the bonds.", "properties": {}}, "known_limit": "Where our DFT code holds a lanthanide's 4f shell in the core, it uses pslibrary's PAW files with an added f projector. That projector was set by agreement with VASP, so a repeat in VASP isn't wholly independent.", "caveats": ["The potential feels no long-range field, and it sets where the ions near the interface end up, and so the interface's dipole. Melting eight pairs again in r²SCAN moved their mean barriers by up to 0.7 eV, and the standard errors leave that out.", "A stack has a gap if r²SCAN gives it over 0.3 eV at its one k-point. The others are averaged in, and the mean is unsound if they are the majority.", "The learned potential treated Tm as Lu. DFT has Tm with its 4f shell in the core, so the edges leave out any 4f levels.", "By our own rule, a cell is partly crystallised if its cations' strongest Bragg peak is over half a perfect crystal's. Glassy ones have 0.15 to 0.4 of it, and some lie between.", "The hybrid's gaps of these glasses can miss those of real films by about 2 eV either way. Silica's is 9.9 eV against a measured 8.9 (Afanas'ev and Stesmans, 2000)."], "this_stack": {"electron_barrier_ev": 2.166, "hole_barrier_ev": 2.552, "r2scan_gap_at_one_k_point_ev": 1.493}, "mean_of_all_stacks": {"electron_barrier_ev": 2.121, "hole_barrier_ev": 2.596, "percent_with_a_gap": 100.0}, "partly_crystallised": false, "strongest_bragg_peak_of_the_cations": 0.199, "mean_atom_of_the_channel_faces": {"bonds_to_insulator_anions": 2.188, "bonds_to_insulator_cations": 0.125, "bonds_along_the_face": 0.0, "share_with_under_four_bonds": 0.0}, "largest_force_left_ev_angstrom": 0.13, "quench_ps": 13.8, "structure_from_learned_potential": {"lattice_angstrom": [[11.782, 0.0, 0.0], [0.0, 11.782, 0.0], [0.0, 0.0, 32.632]], "sites_fractional": [["Ga", 0.0229, 0.9678, 0.453], ["In", 0.2807, 0.2956, 0.4492], ["Ga", 0.0201, 0.5173, 0.4494], ["In", 0.2452, 0.7312, 0.4462], ["Ga", 0.5105, 0.0262, 0.4624], ["In", 0.742, 0.2231, 0.4501], ["Ga", 0.5018, 0.4985, 0.4445], ["In", 0.6918, 0.7208, 0.4549], ["As", 0.1109, 0.3746, 0.4051], ["As", 0.387, 0.132, 0.4114], ["As", 0.127, 0.8685, 0.4006], ["As", 0.3932, 0.6292, 0.4015], ["As", 0.6223, 0.3677, 0.4052], ["As", 0.8961, 0.1093, 0.4109], ["As", 0.6001, 0.8808, 0.41], ["As", 0.8765, 0.6343, 0.4112], ["Ga", 0.9964, 0.2442, 0.3617], ["In", 0.2579, 0.0087, 0.361], ["Ga", 0.9941, 0.7481, 0.3606], ["In", 0.2487, 0.5005, 0.3601], ["Ga", 0.502, 0.2502, 0.3609], ["In", 0.7494, 0.9958, 0.3636], ["Ga", 0.5025, 0.7588, 0.3593], ["In", 0.7545, 0.5023, 0.362], ["As", 0.1151, 0.125, 0.3159], ["As", 0.385, 0.375, 0.3159], ["As", 0.1151, 0.625, 0.3159], ["As", 0.385, 0.875, 0.3159], ["As", 0.6151, 0.125, 0.3159], ["As", 0.885, 0.375, 0.3159], ["As", 0.6151, 0.625, 0.3159], ["As", 0.885, 0.875, 0.3159], ["Ga", 0.0, 0.0, 0.2708], ["In", 0.25, 0.25, 0.2708], ["Ga", 0.0, 0.5, 0.2708], ["In", 0.25, 0.75, 0.2708], ["Ga", 0.5, 0.0, 0.2708], ["In", 0.75, 0.25, 0.2708], ["Ga", 0.5, 0.5, 0.2708], ["In", 0.75, 0.75, 0.2708], ["As", 0.1151, 0.375, 0.2257], ["As", 0.385, 0.125, 0.2257], ["As", 0.1151, 0.875, 0.2257], ["As", 0.385, 0.625, 0.2257], ["As", 0.6151, 0.375, 0.2257], ["As", 0.885, 0.125, 0.2257], ["As", 0.6151, 0.875, 0.2257], ["As", 0.885, 0.625, 0.2257], ["Ga", 0.0, 0.25, 0.1805], ["In", 0.25, 0.0, 0.1805], ["Ga", 0.0, 0.75, 0.1805], ["In", 0.25, 0.5, 0.1805], ["Ga", 0.5, 0.25, 0.1805], ["In", 0.75, 0.0, 0.1805], ["Ga", 0.5, 0.75, 0.1805], ["In", 0.75, 0.5, 0.1805], ["As", 0.1151, 0.125, 0.1354], ["As", 0.385, 0.375, 0.1354], ["As", 0.1151, 0.625, 0.1354], ["As", 0.385, 0.875, 0.1354], ["As", 0.6151, 0.125, 0.1354], ["As", 0.885, 0.375, 0.1354], ["As", 0.6151, 0.625, 0.1354], ["As", 0.885, 0.875, 0.1354], ["Ga", 0.9972, 0.0029, 0.0904], ["In", 0.2507, 0.253, 0.0898], ["Ga", 0.9991, 0.4992, 0.092], ["In", 0.25, 0.7519, 0.0886], ["Ga", 0.502, 0.0005, 0.091], ["In", 0.747, 0.2577, 0.087], ["Ga", 0.5001, 0.4995, 0.0876], ["In", 0.7404, 0.7607, 0.0892], ["As", 0.1173, 0.3851, 0.0448], ["As", 0.3823, 0.1211, 0.0476], ["As", 0.1097, 0.8808, 0.0445], ["As", 0.3827, 0.6255, 0.0396], ["As", 0.6111, 0.3783, 0.0372], ["As", 0.8928, 0.1327, 0.0402], ["As", 0.6013, 0.8787, 0.0424], ["As", 0.8805, 0.6221, 0.0496], ["Ga", 0.0416, 0.235, 0.9994], ["In", 0.2438, 0.0046, 0.9983], ["Ga", 0.9902, 0.7479, 0.0056], ["In", 0.2217, 0.5292, 0.9945], ["Ga", 0.489, 0.2356, 0.9971], ["In", 0.7264, 0.0283, 0.0035], ["Ga", 0.4864, 0.7251, 0.9827], ["In", 0.7381, 0.5316, 0.9978], ["O", 0.805, 0.7874, 0.7832], ["O", 0.2323, 0.3872, 0.5788], ["O", 0.068, 0.6401, 0.6633], ["Tm", 0.3026, 0.7083, 0.5932], ["O", 0.0146, 0.2263, 0.5544], ["O", 0.7258, 0.4833, 0.8183], ["O", 0.7443, 0.272, 0.5965], ["Tm", 0.9967, 0.0932, 0.7022], ["O", 0.6796, 0.9381, 0.7014], ["Tm", 0.8371, 0.1408, 0.815], ["O", 0.2558, 0.1226, 0.5638], ["O", 0.3775, 0.4381, 0.4717], ["O", 0.3498, 0.7711, 0.7332], ["Tm", 0.3987, 0.8827, 0.6793], ["Tm", 0.0307, 0.9413, 0.7857], ["Ga", 0.3252, 0.1976, 0.8459], ["O", 0.7907, 0.3212, 0.9047], ["O", 0.1954, 0.9063, 0.9403], ["Ga", 0.4771, 0.7539, 0.7688], ["O", 0.9259, 0.9388, 0.7318], ["O", 0.8865, 0.508, 0.7267], ["Ga", 0.0045, 0.4368, 0.8279], ["Tm", 0.7847, 0.61, 0.7727], ["Tm", 0.3139, 0.1192, 0.759], ["Tm", 0.1273, 0.5045, 0.6191], ["Tm", 0.8949, 0.3941, 0.54], ["O", 0.2067, 0.9889, 0.7798], ["Tm", 0.7213, 0.4917, 0.8837], ["Tm", 0.9594, 0.6523, 0.9163], ["O", 0.6048, 0.4591, 0.7125], ["O", 0.7554, 0.6617, 0.6261], ["O", 0.4091, 0.307, 0.9552], ["O", 0.589, 0.3455, 0.8714], ["O", 0.6168, 0.8376, 0.8645], ["Ga", 0.1788, 0.2783, 0.6789], ["O", 0.4427, 0.0408, 0.7135], ["O", 0.8751, 0.0855, 0.6407], ["Tm", 0.3441, 0.5147, 0.8068], ["Tm", 0.6048, 0.1033, 0.7385], ["Tm", 0.6856, 0.1103, 0.6308], ["O", 0.7119, 0.0092, 0.7827], ["O", 0.0943, 0.1933, 0.6406], ["Ga", 0.9925, 0.0764, 0.5385], ["Tm", 0.6687, 0.8082, 0.6534], ["O", 0.2298, 0.4601, 0.9342], ["O", 0.8917, 0.7683, 0.9619], ["Tm", 0.4463, 0.432, 0.9055], ["O", 0.0239, 0.9728, 0.5814], ["Tm", 0.8764, 0.6087, 0.6677], ["Tm", 0.6303, 0.2336, 0.5393], ["O", 0.304, 0.5562, 0.6362], ["Tm", 0.2932, 0.8524, 0.8066], ["O", 0.5113, 0.0748, 0.8955], ["Ga", 0.0413, 0.4744, 0.7285], ["O", 0.0615, 0.3875, 0.7733], ["Tm", 0.0492, 0.6953, 0.519], ["O", 0.9205, 0.2606, 0.697], ["O", 0.3553, 0.5612, 0.8727], ["O", 0.329, 0.0483, 0.6489], ["Tm", 0.5504, 0.9983, 0.838], ["O", 0.7043, 0.9679, 0.9432], ["O", 0.7747, 0.2992, 0.5056], ["Tm", 0.7675, 0.3413, 0.7141], ["Tm", 0.5571, 0.5397, 0.5453], ["O", 0.9864, 0.1232, 0.7702], ["Tm", 0.6545, 0.1937, 0.9048], ["O", 0.196, 0.3215, 0.5032], ["Tm", 0.2677, 0.6265, 0.6993], ["O", 0.2485, 0.7815, 0.6548], ["Tm", 0.7139, 0.7862, 0.9344], ["Ga", 0.0765, 0.2384, 0.789], ["Ga", 0.2012, 0.5443, 0.8863], ["O", 0.6173, 0.7119, 0.5612], ["O", 0.0986, 0.0397, 0.4964], ["O", 0.8396, 0.5178, 0.9416], ["O", 0.9677, 0.5195, 0.503], ["O", 0.7055, 0.8475, 0.5007], ["O", 0.8523, 0.0268, 0.5249], ["O", 0.356, 0.6931, 0.9441], ["O", 0.3565, 0.8843, 0.8681], ["O", 0.1133, 0.4215, 0.6813], ["O", 0.3852, 0.0102, 0.9576], ["Ga", 0.5983, 0.6168, 0.7072], ["O", 0.2917, 0.8999, 0.5806], ["Ga", 0.0828, 0.8002, 0.6608], ["O", 0.4723, 0.9003, 0.7877], ["O", 0.884, 0.7408, 0.5476], ["O", 0.9664, 0.8389, 0.4799], ["O", 0.1278, 0.6026, 0.744], ["O", 0.9697, 0.2811, 0.8323], ["O", 0.7002, 0.2587, 0.7778], ["Ga", 0.9237, 0.3812, 0.9218], ["O", 0.2089, 0.7953, 0.5041], ["O", 0.9172, 0.9797, 0.833], ["O", 0.4551, 0.2465, 0.7272], ["Ga", 0.0869, 0.6407, 0.7972], ["O", 0.1086, 0.6686, 0.9755], ["O", 0.5723, 0.5754, 0.899], ["O", 0.9761, 0.4257, 0.5981], ["O", 0.3591, 0.5066, 0.7373], ["O", 0.3259, 0.3337, 0.8725], ["O", 0.8032, 0.4303, 0.6553], ["O", 0.4864, 0.4034, 0.7946], ["O", 0.601, 0.1441, 0.9716], ["O", 0.1358, 0.6849, 0.8956], ["O", 0.3239, 0.2983, 0.6597], ["Tm", 0.404, 0.3983, 0.6108], ["O", 0.6071, 0.1384, 0.48], ["Ga", 0.7784, 0.9043, 0.7444], ["O", 0.9313, 0.8081, 0.6441], ["O", 0.5953, 0.5833, 0.4793], ["Tm", 0.2599, 0.9593, 0.5216], ["Ga", 0.1744, 0.2551, 0.5536], ["Tm", 0.4253, 0.051, 0.5933], ["Ga", 0.7037, 0.4271, 0.6128], ["Tm", 0.9249, 0.2741, 0.632], ["O", 0.7464, 0.6821, 0.7051], ["O", 0.4308, 0.1265, 0.8129], ["Tm", 0.2331, 0.2678, 0.9313], ["O", 0.5169, 0.9078, 0.6224], ["O", 0.3856, 0.586, 0.5528], ["O", 0.7521, 0.5033, 0.5618], ["O", 0.0324, 0.302, 0.9476], ["O", 0.7096, 0.0945, 0.8572], ["Tm", 0.7863, 0.8592, 0.8414], ["O", 0.1193, 0.7867, 0.8051], ["O", 0.0958, 0.9539, 0.6714], ["Ga", 0.7652, 0.6642, 0.5715], ["O", 0.5051, 0.3566, 0.5507], ["O", 0.5625, 0.4849, 0.6144], ["Tm", 0.4615, 0.7237, 0.8824], ["Ga", 0.5382, 0.9921, 0.9428], ["O", 0.5275, 0.8278, 0.9404], ["O", 0.6827, 0.1919, 0.6906], ["O", 0.5967, 0.0768, 0.5686], ["O", 0.2256, 0.2283, 0.803], ["O", 0.1519, 0.592, 0.4722], ["Ga", 0.3074, 0.9833, 0.9082], ["O", 0.2547, 0.1213, 0.8894], ["O", 0.9969, 0.4797, 0.885], ["Ga", 0.6259, 0.3598, 0.8132], ["O", 0.1627, 0.5225, 0.8295], ["Ga", 0.4731, 0.3994, 0.7367], ["O", 0.3925, 0.6897, 0.8127], ["Ga", 0.8522, 0.8743, 0.5161], ["Tm", 0.6127, 0.8953, 0.5557], ["Tm", 0.2584, 0.4927, 0.5206], ["O", 0.5177, 0.7224, 0.6772], ["Ga", 0.8992, 0.942, 0.617], ["O", 0.1691, 0.1804, 0.7216], ["Ga", 0.4167, 0.1726, 0.6754], ["O", 0.1711, 0.1601, 0.9809], ["O", 0.6365, 0.6647, 0.9772], ["Tm", 0.1679, 0.034, 0.6197], ["O", 0.5915, 0.6546, 0.7628], ["O", 0.8202, 0.7181, 0.883], ["Ga", 0.2106, 0.7528, 0.94], ["O", 0.5065, 0.1874, 0.6292], ["O", 0.7447, 0.9189, 0.6033], ["O", 0.9465, 0.5783, 0.8079], ["O", 0.1538, 0.627, 0.5676], ["O", 0.4427, 0.9668, 0.5096]]}, "structure_after_r2scan": {"lattice_angstrom": [[11.782, 0.0, 0.0], [0.0, 11.782, 0.0], [0.0, 0.0, 32.632]], "sites_fractional": [["Ga", 0.0268, 0.964, 0.4528], ["In", 0.283, 0.2905, 0.4501], ["Ga", 0.0248, 0.513, 0.4501], ["In", 0.2481, 0.7274, 0.4459], ["Ga", 0.5188, 0.0171, 0.4631], ["In", 0.7458, 0.2186, 0.4499], ["Ga", 0.5022, 0.4943, 0.4439], ["In", 0.6957, 0.7128, 0.4543], ["As", 0.1133, 0.3696, 0.4057], ["As", 0.391, 0.1278, 0.4126], ["As", 0.13, 0.8649, 0.4002], ["As", 0.395, 0.6264, 0.401], ["As", 0.6236, 0.3632, 0.4054], ["As", 0.8999, 0.1066, 0.4105], ["As", 0.6032, 0.875, 0.4099], ["As", 0.8801, 0.6312, 0.4118], ["Ga", 0.9965, 0.2436, 0.3616], ["In", 0.2589, 0.0091, 0.3615], ["Ga", 0.9941, 0.7474, 0.3609], ["In", 0.2472, 0.4986, 0.3606], ["Ga", 0.5013, 0.2485, 0.3613], ["In", 0.7496, 0.9952, 0.364], ["Ga", 0.5029, 0.7578, 0.3591], ["In", 0.7545, 0.5014, 0.3626], ["As", 0.1151, 0.125, 0.3159], ["As", 0.385, 0.375, 0.3159], ["As", 0.1151, 0.625, 0.3159], ["As", 0.385, 0.875, 0.3159], ["As", 0.6151, 0.125, 0.3159], ["As", 0.885, 0.375, 0.3159], ["As", 0.6151, 0.625, 0.3159], ["As", 0.885, 0.875, 0.3159], ["Ga", 0.0, 0.0, 0.2708], ["In", 0.25, 0.25, 0.2708], ["Ga", 0.0, 0.5, 0.2708], ["In", 0.25, 0.75, 0.2708], ["Ga", 0.5, 0.0, 0.2708], ["In", 0.75, 0.25, 0.2708], ["Ga", 0.5, 0.5, 0.2708], ["In", 0.75, 0.75, 0.2708], ["As", 0.1151, 0.375, 0.2257], ["As", 0.385, 0.125, 0.2257], ["As", 0.1151, 0.875, 0.2257], ["As", 0.385, 0.625, 0.2257], ["As", 0.6151, 0.375, 0.2257], ["As", 0.885, 0.125, 0.2257], ["As", 0.6151, 0.875, 0.2257], ["As", 0.885, 0.625, 0.2257], ["Ga", 0.0, 0.25, 0.1805], ["In", 0.25, 0.0, 0.1805], ["Ga", 0.0, 0.75, 0.1805], ["In", 0.25, 0.5, 0.1805], ["Ga", 0.5, 0.25, 0.1805], ["In", 0.75, 0.0, 0.1805], ["Ga", 0.5, 0.75, 0.1805], ["In", 0.75, 0.5, 0.1805], ["As", 0.1151, 0.125, 0.1354], ["As", 0.385, 0.375, 0.1354], ["As", 0.1151, 0.625, 0.1354], ["As", 0.385, 0.875, 0.1354], ["As", 0.6151, 0.125, 0.1354], ["As", 0.885, 0.375, 0.1354], ["As", 0.6151, 0.625, 0.1354], ["As", 0.885, 0.875, 0.1354], ["Ga", 0.9968, 0.002, 0.0899], ["In", 0.2509, 0.2531, 0.0888], ["Ga", 0.0023, 0.4965, 0.0916], ["In", 0.2487, 0.7515, 0.0889], ["Ga", 0.5023, 0.9995, 0.0907], ["In", 0.7507, 0.2522, 0.0874], ["Ga", 0.5015, 0.4967, 0.0892], ["In", 0.7395, 0.7612, 0.0898], ["As", 0.1201, 0.3853, 0.0428], ["As", 0.3816, 0.117, 0.0472], ["As", 0.1054, 0.8754, 0.0445], ["As", 0.3832, 0.6197, 0.0436], ["As", 0.6084, 0.3705, 0.0405], ["As", 0.8912, 0.1264, 0.0394], ["As", 0.5967, 0.8727, 0.0431], ["As", 0.8771, 0.6189, 0.0525], ["Ga", 0.0445, 0.2286, 0.9999], ["In", 0.2446, 0.9951, 0.9987], ["Ga", 0.9823, 0.7405, 0.0066], ["In", 0.2303, 0.5314, 0.9919], ["Ga", 0.4932, 0.2286, 0.9976], ["In", 0.7188, 0.0229, 0.0035], ["Ga", 0.4783, 0.7022, 0.9828], ["In", 0.7381, 0.5186, 0.0025], ["O", 0.8071, 0.7719, 0.7814], ["O", 0.2317, 0.3823, 0.5792], ["O", 0.0795, 0.6307, 0.6689], ["Tm", 0.3118, 0.7053, 0.5926], ["O", 0.0166, 0.2202, 0.5551], ["O", 0.7271, 0.469, 0.8165], ["O", 0.7527, 0.2609, 0.5961], ["Tm", 0.0046, 0.0831, 0.7025], ["O", 0.6784, 0.9221, 0.7], ["Tm", 0.8343, 0.1225, 0.8147], ["O", 0.2595, 0.116, 0.5634], ["O", 0.3796, 0.4339, 0.4719], ["O", 0.3499, 0.762, 0.7319], ["Tm", 0.404, 0.8705, 0.6787], ["Tm", 0.0285, 0.9249, 0.7854], ["Ga", 0.3266, 0.1827, 0.8467], ["O", 0.7743, 0.3129, 0.9119], ["O", 0.1912, 0.8953, 0.9417], ["Ga", 0.4746, 0.7377, 0.7673], ["O", 0.9233, 0.9299, 0.7314], ["O", 0.8993, 0.4977, 0.7258], ["Ga", 0.9908, 0.4224, 0.8292], ["Tm", 0.7855, 0.5942, 0.7692], ["Tm", 0.3137, 0.1034, 0.7592], ["Tm", 0.132, 0.5003, 0.6193], ["Tm", 0.9021, 0.3858, 0.5402], ["O", 0.2063, 0.9734, 0.7809], ["Tm", 0.7352, 0.485, 0.882], ["Tm", 0.9594, 0.6285, 0.9212], ["O", 0.6181, 0.4459, 0.7157], ["O", 0.764, 0.6501, 0.6249], ["O", 0.4163, 0.2985, 0.9545], ["O", 0.5884, 0.3348, 0.8694], ["O", 0.6249, 0.8228, 0.8644], ["Ga", 0.1903, 0.2672, 0.6763], ["O", 0.4431, 0.0252, 0.7154], ["O", 0.888, 0.0727, 0.641], ["Tm", 0.3321, 0.4971, 0.8016], ["Tm", 0.6085, 0.095, 0.7359], ["Tm", 0.6979, 0.0955, 0.6306], ["O", 0.7081, 0.9978, 0.7819], ["O", 0.1046, 0.1873, 0.6377], ["Ga", 0.9942, 0.0703, 0.5381], ["Tm", 0.6696, 0.7906, 0.6514], ["O", 0.2215, 0.4464, 0.9338], ["O", 0.883, 0.7536, 0.9626], ["Tm", 0.4547, 0.4204, 0.9034], ["O", 0.0271, 0.9637, 0.5796], ["Tm", 0.884, 0.5928, 0.6666], ["Tm", 0.6384, 0.2231, 0.5397], ["O", 0.3085, 0.5506, 0.6359], ["Tm", 0.2909, 0.8355, 0.8077], ["O", 0.5107, 0.0478, 0.895], ["Ga", 0.0522, 0.4559, 0.7296], ["O", 0.0495, 0.3691, 0.7753], ["Tm", 0.055, 0.6924, 0.5192], ["O", 0.9344, 0.252, 0.6963], ["O", 0.3612, 0.548, 0.871], ["O", 0.3333, 0.0343, 0.6485], ["Tm", 0.5618, 0.9872, 0.8355], ["O", 0.6915, 0.9389, 0.9471], ["O", 0.7809, 0.2935, 0.5052], ["Tm", 0.7791, 0.3279, 0.7147], ["Tm", 0.5646, 0.5279, 0.5442], ["O", 0.9928, 0.1083, 0.7715], ["Tm", 0.6426, 0.1852, 0.9058], ["O", 0.198, 0.3163, 0.5042], ["Tm", 0.271, 0.6152, 0.6988], ["O", 0.2544, 0.773, 0.6534], ["Tm", 0.7059, 0.7568, 0.9352], ["Ga", 0.0748, 0.2241, 0.7938], ["Ga", 0.2117, 0.5341, 0.8866], ["O", 0.624, 0.7004, 0.5606], ["O", 0.1014, 0.0367, 0.496], ["O", 0.8478, 0.5005, 0.9511], ["O", 0.9759, 0.5145, 0.5042], ["O", 0.7095, 0.8398, 0.4993], ["O", 0.8544, 0.0211, 0.5236], ["O", 0.3358, 0.6624, 0.9523], ["O", 0.3449, 0.8545, 0.8712], ["O", 0.1287, 0.4122, 0.682], ["O", 0.387, 0.9863, 0.9583], ["Ga", 0.6003, 0.6018, 0.7065], ["O", 0.2901, 0.8953, 0.5794], ["Ga", 0.0905, 0.7899, 0.6607], ["O", 0.4721, 0.8771, 0.7924], ["O", 0.8872, 0.7343, 0.5461], ["O", 0.9725, 0.8347, 0.4795], ["O", 0.1521, 0.5708, 0.7511], ["O", 0.9645, 0.2634, 0.8351], ["O", 0.7007, 0.2449, 0.7774], ["Ga", 0.9125, 0.3636, 0.9266], ["O", 0.2156, 0.7904, 0.504], ["O", 0.9111, 0.9586, 0.8327], ["O", 0.4616, 0.2328, 0.7267], ["Ga", 0.0859, 0.6219, 0.7996], ["O", 0.099, 0.6606, 0.9768], ["O", 0.5814, 0.5684, 0.8988], ["O", 0.9785, 0.4236, 0.5997], ["O", 0.3708, 0.4947, 0.7338], ["O", 0.3287, 0.3174, 0.8744], ["O", 0.8072, 0.4165, 0.6559], ["O", 0.4833, 0.3915, 0.7941], ["O", 0.6069, 0.1414, 0.9728], ["O", 0.1328, 0.6665, 0.8971], ["O", 0.336, 0.2861, 0.6563], ["Tm", 0.4052, 0.4047, 0.6098], ["O", 0.6134, 0.1309, 0.4797], ["Ga", 0.7761, 0.8918, 0.7437], ["O", 0.9438, 0.7922, 0.6406], ["O", 0.596, 0.5782, 0.4787], ["Tm", 0.2644, 0.9568, 0.5204], ["Ga", 0.1774, 0.248, 0.5546], ["Tm", 0.4321, 0.0384, 0.5931], ["Ga", 0.7096, 0.4156, 0.6128], ["Tm", 0.9327, 0.2634, 0.6313], ["O", 0.7498, 0.6643, 0.7032], ["O", 0.4308, 0.1096, 0.814], ["Tm", 0.2362, 0.2576, 0.9317], ["O", 0.5139, 0.882, 0.6181], ["O", 0.3914, 0.5675, 0.556], ["O", 0.7567, 0.4923, 0.5613], ["O", 0.0306, 0.2873, 0.9473], ["O", 0.7087, 0.0932, 0.8581], ["Tm", 0.7958, 0.824, 0.8424], ["O", 0.1157, 0.7691, 0.8054], ["O", 0.0998, 0.9432, 0.6713], ["Ga", 0.7722, 0.6535, 0.5704], ["O", 0.5131, 0.3466, 0.5518], ["O", 0.5701, 0.4763, 0.6156], ["Tm", 0.47, 0.7082, 0.8763], ["Ga", 0.5336, 0.9586, 0.9402], ["O", 0.5158, 0.7952, 0.9375], ["O", 0.7015, 0.1782, 0.6909], ["O", 0.6046, 0.0657, 0.5691], ["O", 0.2267, 0.2171, 0.8038], ["O", 0.1557, 0.5891, 0.4719], ["Ga", 0.3059, 0.9659, 0.9085], ["O", 0.257, 0.1057, 0.8906], ["O", 0.9488, 0.465, 0.8834], ["Ga", 0.6247, 0.3479, 0.8122], ["O", 0.1533, 0.501, 0.8341], ["Ga", 0.4818, 0.3855, 0.7361], ["O", 0.3862, 0.6691, 0.8094], ["Ga", 0.8558, 0.8683, 0.5147], ["Tm", 0.6176, 0.8851, 0.5548], ["Tm", 0.2593, 0.4876, 0.5207], ["O", 0.5193, 0.7069, 0.6768], ["Ga", 0.9064, 0.9287, 0.6166], ["O", 0.1812, 0.1658, 0.7182], ["Ga", 0.4181, 0.1571, 0.6757], ["O", 0.1741, 0.1524, 0.9827], ["O", 0.6296, 0.6456, 0.9808], ["Tm", 0.1728, 0.022, 0.6186], ["O", 0.5944, 0.6449, 0.7617], ["O", 0.8152, 0.6816, 0.8854], ["Ga", 0.203, 0.7426, 0.9406], ["O", 0.5226, 0.1519, 0.6347], ["O", 0.7498, 0.9086, 0.6041], ["O", 0.9425, 0.5668, 0.8073], ["O", 0.1608, 0.6233, 0.5678], ["O", 0.4505, 0.9589, 0.5106]]}, "definitions": "The barrier for holes is the channel's valence edge less the insulator's, and that for electrons is the insulator's conduction edge less the channel's. By our own rule, the glass's valence edge passes over one filled level for every 20 anions, which in oxides usually puts it 0.2 to 0.7 eV under the highest, and with nitrogen can put it further. Its conduction edge passes over up to as many empty levels that are spread over fewer than ten atoms.", "run_times": ["r²SCAN and HSE06 on the channel's crystal in our DFT code (8 atoms): 279 s on 16 vCPUs (AMD EPYC).", "melt, quench and vibrations of the glass with PET-MAD, 6 runs (105 atoms): 3,991 to 8,669 s each on 4 vCPUs (AMD EPYC).", "r²SCAN relaxation of the glass in our DFT code, 6 runs (105 atoms): 223 to 891 s each on 16 vCPUs (AMD EPYC, Intel Xeon).", "levels of the glass in our DFT code, once with HSE06 and twice with dielectric-dependent PBE0, 6 runs (105 atoms): 265 to 707 s each on 16 vCPUs (AMD EPYC, Intel Xeon).", "melt and quench of the insulator on the channel with PET-MAD, 10 runs (250 atoms): 590 to 1,364 s each on 16 vCPUs (AMD EPYC, Intel Xeon).", "r²SCAN relaxation of the stack in our DFT code, 10 runs (250 atoms): 371 to 1,033 s each on 16 vCPUs (AMD EPYC, Intel Xeon)."]}